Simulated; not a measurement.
{"material": "amorphous SiO₂/largely crystalline HfO₂ with an oxide layer of 75% Ge and 25% Po", "family": "dipole layers between amorphous silica and largely crystalline hafnia", "design": {"dopant": "Po", "codopant": "Ge", "share": 75}, "added_cations_1e14_per_cm2": {"Ge": 5.44, "Po": 1.81}, "method": "Learned potentials made this structure. NEP89 quenched the two films, and PET-MAD relaxed them, and then, with every mass set to 25 u, melted the middle of the stack at 5000 K, held it at 3200 K for 4.5 ps, cooled it to 1400 K in 9 ps and then to 100 K, and relaxed it. r²SCAN at 500 eV (PAW, Γ point, dipole correction) then relaxed it for up to 12 steps, towards 0.12 eV/Å. Atoms tagged 0 stayed where the potentials put them, and those tagged 2 moved as one body. The undoped stacks' and crystalline oxides' values were calculated beforehand in the DFT code, with the same PAW files. A threshold shift is the vacuum step of a blank, which is the same stack with a layer of HfO₂, less this stack's.", "check_against_measurements": "This method missed its check: for six elements, differences between mean shifts were 0.32 V off, where 0.25 was allowed and predicting no change gives 0.44. That supports a large change's direction, and not its size. The other quantities are unchecked. No measured shift was compared for Ge. No measured shift was compared for Po.", "limits": "There is no silicon channel, gate metal or fixed charge, and the layer was put at the interface by hand. The potentials have no explicit long-range electrostatics. PET-MAD's energies favour large dipoles more than r²SCAN's do, so it probably exaggerates differences between layers. The slab's free faces can set its gap. The melt's height is fixed by an assumed volume for each oxide, which the added thickness mostly repeats.", "note": "This is one small glass. Its step scatters from glass to glass by 0.6 to 1.2 V, depending on the layer, so only the mean of many is a prediction. A state's shares are as the DFT code divides it among the atoms, and another division would give other shares.", "zero_of_the_shifts": "The blank only adds HfO₂ to HfO₂, which should shift nothing, yet its vacuum step lies 0.26 ± 0.05 V from that of the stack with no layer, for an unknown cause. So the zero of these shifts is unsure by about that much, and those from the blank were mostly more negative than the measured ones.", "threshold_shift_of_all_cells_V": {"mean": -0.609, "standard_error": 0.074, "cells": 126, "mean_from_the_stack_with_no_layer": -0.348}, "r2SCAN": {"vacuum_step_hafnia_less_silica_eV": -1.321, "slab_gap_eV": 3.411, "highest_filled_state_shares": {"Si": 0.0, "O": 0.95, "Hf": 0.05, "Po": 0.0, "Ge": 0.0}, "lowest_empty_state_shares": {"Si": 0.03, "O": 0.48, "Hf": 0.01, "Po": 0.47, "Ge": 0.0}, "threshold_shift_V": -0.463, "largest_force_left_eV_per_angstrom": 0.062, "dopants": {"Ge": {"effective_coordination_number": 4.28, "oxygen_bond_angstrom": 1.791, "share_of_its_oxygens_on_Si": 0.17, "share_of_its_oxygens_on_Hf": 0.7}, "Po": {"effective_coordination_number": 3.82, "oxygen_bond_angstrom": 2.109, "share_of_its_oxygens_on_Si": 0.62, "share_of_its_oxygens_on_Hf": 0.25}}, "Si_O_Si_bridges": 42, "oxygens_on_one_Si": 13, "O_O_bonds": 0}, "structure_from_the_learned_potentials": {"cell_angstrom": [10.5, 10.5, 29.0], "elements": "Si Si Si O O Si O Si O O O O O Si O Si O Si O O O Si O O Si O O O O O Si Si Si O Si Si O Si O O O O Si O Si O O O O O Si Si O O O Si Si O O O Si O O Si O O O O O O O O O O Hf O Hf Hf Hf O O Hf O O O O O O Hf Hf O Hf Hf O O Hf Hf O O Hf Hf Hf O O O Hf O Hf O Hf Hf O O O O O Hf O O Hf O O O O O O O O O O Hf O O O O O Hf O O Hf O O O Hf O Po O O Ge O O Po O O Ge Ge O O O O Ge Ge O O Ge O O O", "tags": "011111111000010101011101111100100011001111100111110000000001000010010111211122221121122112212122121221212111221211121122111121211211222121222221111111111111111111111111", "positions_angstrom": [[6.223, 4.49, 6.375], [6.066, 4.385, 9.46], [8.734, 3.742, 11.109], [3.21, 3.17, 12.51], [10.243, 6.344, 14.075], [1.629, 5.693, 10.342], [0.658, 5.204, 9.161], [0.062, 5.249, 12.931], [1.076, 5.844, 11.846], [4.187, 0.811, 5.725], [7.568, 8.087, 5.826], [6.368, 3.982, 7.903], [7.666, 4.291, 5.627], [5.713, 5.979, 12.603], [9.73, 7.758, 7.308], [2.278, 3.382, 13.849], [4.166, 2.169, 7.919], [5.83, 6.692, 15.519], [9.373, 4.705, 7.562], [8.808, 2.407, 12.065], [6.166, 9.089, 18.21], [4.085, 9.572, 10.908], [4.89, 8.663, 6.18], [0.752, 3.906, 13.512], [0.087, 7.786, 14.739], [5.475, 5.877, 9.373], [6.417, 6.844, 11.423], [6.716, 8.874, 10.285], [3.679, 10.112, 8.018], [10.27, 10.38, 7.035], [7.168, 10.088, 9.269], [9.988, 9.17, 8.049], [6.169, 7.696, 6.635], [6.127, 0.39, 8.2], [5.852, 7.414, 9.853], [3.855, 4.135, 11.364], [9.416, 6.224, 5.278], [9.2, 7.764, 5.773], [9.755, 3.214, 9.903], [2.738, 4.545, 10.28], [5.726, 6.945, 13.903], [10.482, 9.025, 10.978], [1.373, 8.667, 10.201], [8.571, 9.499, 8.726], [10.389, 3.931, 8.574], [4.429, 8.206, 10.107], [7.535, 0.511, 10.634], [7.454, 4.225, 10.292], [1.986, 7.206, 10.012], [6.44, 6.105, 18.468], [9.216, 4.729, 5.932], [3.746, 9.859, 6.398], [6.428, 7.874, 8.259], [5.076, 3.48, 5.77], [2.205, 9.547, 5.858], [0.645, 10.102, 5.702], [0.906, 2.618, 6.032], [0.977, 9.071, 8.669], [0.717, 1.18, 5.23], [5.038, 3.516, 10.415], [3.995, 2.358, 6.299], [5.842, 6.102, 6.337], [2.51, 2.918, 5.907], [4.596, 0.791, 8.681], [4.48, 0.543, 10.253], [0.59, 2.769, 7.652], [10.373, 3.712, 5.356], [2.476, 9.583, 10.956], [10.183, 8.895, 5.007], [6.324, 4.511, 13.073], [6.365, 5.158, 15.771], [4.242, 5.549, 12.081], [9.727, 4.685, 22.171], [4.512, 6.0, 20.23], [4.352, 10.042, 18.252], [2.541, 8.919, 18.077], [0.978, 0.55, 22.464], [6.227, 8.459, 23.561], [2.723, 3.212, 23.563], [6.227, 9.932, 22.172], [4.163, 4.491, 17.614], [9.901, 1.934, 19.756], [6.226, 1.96, 21.978], [6.661, 3.828, 19.161], [4.462, 0.695, 20.21], [4.475, 1.916, 23.936], [0.977, 1.92, 23.936], [1.164, 3.316, 19.727], [2.952, 5.525, 16.485], [9.727, 3.214, 23.563], [2.728, 9.935, 22.178], [9.742, 7.632, 19.871], [6.224, 3.211, 23.563], [10.309, 1.5, 17.89], [0.977, 7.168, 23.937], [9.73, 8.463, 23.565], [1.332, 1.88, 16.741], [2.727, 1.963, 21.978], [1.124, 7.477, 16.032], [4.476, 0.549, 22.463], [4.474, 5.797, 22.456], [6.138, 1.934, 19.829], [6.23, 7.209, 21.974], [9.228, 3.81, 19.054], [7.973, 1.916, 23.934], [2.71, 2.061, 19.906], [4.567, 10.357, 16.248], [0.559, 4.884, 18.639], [7.978, 7.166, 23.93], [0.976, 5.802, 22.46], [6.218, 7.708, 19.775], [0.973, 4.363, 23.99], [5.718, 1.316, 17.996], [4.412, 3.267, 19.97], [1.033, 0.862, 20.382], [4.475, 4.357, 23.984], [8.046, 9.029, 16.913], [0.837, 6.003, 20.345], [9.733, 1.965, 21.98], [2.728, 8.461, 23.563], [7.445, 0.241, 16.168], [8.122, 3.182, 14.678], [5.498, 2.516, 15.361], [2.779, 1.332, 18.03], [7.975, 4.358, 23.986], [8.027, 8.586, 19.834], [9.729, 9.935, 22.176], [1.082, 1.131, 12.199], [6.935, 7.692, 16.086], [6.226, 4.682, 22.171], [2.538, 7.509, 19.812], [8.001, 1.187, 20.184], [4.478, 7.164, 23.93], [2.726, 7.212, 21.976], [9.737, 7.214, 21.977], [9.994, 8.85, 17.954], [7.976, 5.797, 22.459], [4.325, 8.534, 19.814], [2.724, 4.685, 22.175], [7.976, 0.547, 22.463], [4.479, 9.606, 23.988], [7.975, 9.607, 23.989], [0.979, 9.611, 23.993], [0.801, 0.259, 13.982], [1.333, 3.959, 16.982], [6.959, 9.704, 12.382], [2.967, 4.508, 14.781], [9.33, 8.58, 15.376], [6.513, 3.808, 14.688], [9.382, 6.164, 18.289], [1.263, 10.36, 16.079], [10.03, 0.627, 11.006], [0.888, 8.789, 13.767], [0.956, 8.559, 20.184], [7.98, 5.119, 18.954], [8.527, 1.709, 13.782], [4.886, 9.676, 12.334], [9.284, 0.042, 12.833], [8.029, 6.063, 20.433], [2.09, 6.253, 18.229], [5.862, 1.016, 16.201], [1.066, 8.936, 17.108], [6.916, 0.943, 13.524], [2.044, 1.968, 14.686], [5.044, 4.748, 19.072], [9.22, 4.934, 12.073], [4.352, 6.874, 16.142], [9.898, 1.359, 14.839]]}, "structure_after_r2SCAN": {"cell_angstrom": [10.5, 10.5, 29.0], "elements": "Si Si Si O O Si O Si O O O O O Si O Si O Si O O O Si O O Si O O O O O Si Si Si O Si Si O Si O O O O Si O Si O O O O O Si Si O O O Si Si O O O Si O O Si O O O O O O O O O O Hf O Hf Hf Hf O O Hf O O O O O O Hf Hf O Hf Hf O O Hf Hf O O Hf Hf Hf O O O Hf O Hf O Hf Hf O O O O O Hf O O Hf O O O O O O O O O O Hf O O O O O Hf O O Hf O O O Hf O Po O O Ge O O Po O O Ge Ge O O O O Ge Ge O O Ge O O O", "tags": "011111111000010101011101111100100011001111100111110000000001000010010111211122221121122112212122121221212111221211121122111121211211222121222221111111111111111111111111", "positions_angstrom": [[6.223, 4.49, 6.375], [6.077, 4.401, 9.451], [8.749, 3.768, 11.095], [3.232, 3.224, 12.49], [10.252, 6.424, 14.021], [1.649, 5.717, 10.312], [0.647, 5.204, 9.172], [0.082, 5.326, 12.881], [1.115, 5.925, 11.816], [4.187, 0.811, 5.725], [7.568, 8.087, 5.826], [6.368, 3.982, 7.903], [7.666, 4.291, 5.627], [5.756, 6.032, 12.547], [9.73, 7.758, 7.308], [2.29, 3.468, 13.811], [4.166, 2.169, 7.919], [5.812, 6.83, 15.437], [9.373, 4.705, 7.562], [8.823, 2.458, 12.066], [6.134, 9.263, 18.133], [4.102, 9.578, 10.919], [4.89, 8.663, 6.18], [0.763, 3.976, 13.453], [0.071, 7.876, 14.687], [5.484, 5.888, 9.37], [6.497, 6.86, 11.368], [6.703, 8.918, 10.281], [3.679, 10.112, 8.018], [10.27, 10.38, 7.035], [7.178, 10.116, 9.269], [9.988, 9.17, 8.049], [6.169, 7.696, 6.635], [6.127, 0.39, 8.2], [5.876, 7.431, 9.842], [3.88, 4.172, 11.336], [9.416, 6.224, 5.278], [9.2, 7.764, 5.773], [9.752, 3.205, 9.892], [2.754, 4.565, 10.256], [5.746, 7.038, 13.811], [10.5, 9.028, 10.973], [1.392, 8.666, 10.192], [8.571, 9.499, 8.726], [10.389, 3.931, 8.574], [4.446, 8.202, 10.139], [7.564, 0.546, 10.62], [7.462, 4.232, 10.282], [2.02, 7.218, 9.947], [6.374, 6.32, 18.39], [9.216, 4.729, 5.932], [3.746, 9.859, 6.398], [6.428, 7.874, 8.259], [5.076, 3.48, 5.77], [2.205, 9.547, 5.858], [0.645, 10.102, 5.702], [0.906, 2.618, 6.032], [0.977, 9.071, 8.669], [0.717, 1.18, 5.23], [5.051, 3.522, 10.397], [3.995, 2.358, 6.299], [5.842, 6.102, 6.337], [2.51, 2.918, 5.907], [4.596, 0.791, 8.681], [4.483, 0.548, 10.25], [0.59, 2.769, 7.652], [10.373, 3.712, 5.356], [2.491, 9.577, 10.958], [10.183, 8.895, 5.007], [6.373, 4.584, 13.038], [6.401, 5.317, 15.724], [4.288, 5.589, 12.026], [9.661, 4.927, 22.099], [4.442, 6.215, 20.15], [4.318, 10.23, 18.202], [2.533, 9.064, 17.991], [0.912, 0.792, 22.392], [6.161, 8.701, 23.489], [2.657, 3.454, 23.492], [6.161, 10.175, 22.1], [4.133, 4.687, 17.518], [9.828, 2.153, 19.685], [6.16, 2.202, 21.907], [6.604, 4.046, 19.098], [4.404, 0.925, 20.139], [4.409, 2.158, 23.864], [0.91, 2.163, 23.865], [1.108, 3.535, 19.648], [2.897, 5.687, 16.398], [9.66, 3.456, 23.492], [2.662, 10.177, 22.106], [9.711, 7.848, 19.802], [6.157, 3.453, 23.491], [10.234, 1.692, 17.824], [0.911, 7.411, 23.865], [9.664, 8.705, 23.494], [1.264, 2.05, 16.685], [2.661, 2.205, 21.906], [1.112, 7.589, 15.981], [4.41, 0.791, 22.391], [4.408, 6.039, 22.385], [6.074, 2.166, 19.765], [6.164, 7.451, 21.902], [9.171, 4.033, 19.02], [7.906, 2.158, 23.863], [2.639, 2.27, 19.834], [4.551, 10.517, 16.19], [0.505, 5.094, 18.559], [7.911, 7.408, 23.858], [0.91, 6.044, 22.389], [6.184, 7.914, 19.713], [0.906, 4.605, 23.918], [5.688, 1.498, 17.938], [4.339, 3.492, 19.886], [0.964, 1.091, 20.309], [4.409, 4.599, 23.913], [8.013, 9.166, 16.86], [0.763, 6.223, 20.261], [9.666, 2.207, 21.908], [2.661, 8.703, 23.492], [7.446, 0.398, 16.129], [8.126, 3.277, 14.671], [5.497, 2.656, 15.304], [2.708, 1.51, 17.967], [7.909, 4.6, 23.914], [7.994, 8.806, 19.746], [9.663, 10.177, 22.105], [1.117, 1.16, 12.15], [6.878, 7.88, 15.987], [6.16, 4.924, 22.1], [2.51, 7.698, 19.739], [7.935, 1.422, 20.126], [4.412, 7.406, 23.858], [2.659, 7.454, 21.905], [9.671, 7.457, 21.906], [9.978, 9.011, 17.873], [7.909, 6.039, 22.387], [4.291, 8.751, 19.763], [2.657, 4.927, 22.103], [7.91, 0.789, 22.392], [4.413, 9.848, 23.916], [7.909, 9.849, 23.917], [0.913, 9.853, 23.922], [0.808, 0.336, 13.965], [1.276, 4.128, 16.911], [6.968, 9.789, 12.362], [2.962, 4.611, 14.725], [9.308, 8.673, 15.305], [6.53, 3.942, 14.673], [9.316, 6.372, 18.201], [1.239, 10.495, 16.035], [10.077, 0.607, 11.017], [0.896, 8.871, 13.726], [0.934, 8.764, 20.095], [7.919, 5.338, 18.87], [8.52, 1.808, 13.766], [4.913, 9.721, 12.336], [9.294, 0.077, 12.811], [7.952, 6.286, 20.354], [2.071, 6.412, 18.165], [5.854, 1.163, 16.16], [1.05, 9.064, 17.044], [6.926, 1.007, 13.488], [2.042, 2.068, 14.65], [4.988, 4.964, 18.99], [9.255, 4.994, 12.007], [4.314, 6.999, 16.005], [9.906, 1.465, 14.793]]}, "run_times": ["melt and quench of 2 cells with the learned potential PET-MAD, 64 runs (168 atoms): 3,401 to 5,595 s each on 4 vCPUs (AMD EPYC, Intel Xeon).", "r²SCAN relaxation, 128 runs (168 atoms): 415 to 2,333 s each on 16 vCPUs (AMD EPYC, Intel Xeon).", "HSE06 single point, 4 runs (168 atoms): 967 to 1,011 s each on 16 vCPUs (AMD EPYC)."]}